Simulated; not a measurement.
{"formula": "Ba2InNbO6", "space_group": "Fm-3m", "property": "point defect", "of": {"defect": "Nb on In's site"}, "method": {"name": "HSE06 supercell at one k-point, with the atoms held where r²SCAN left them after a search in PBEsol, and corrected for its size", "program": "VASP 6.6.1, with our DFT code for the band gap and the permittivities, and pydefect 0.10.1 for the correction", "known_error": "This sort of defect wasn't checked systematically, but donors' levels deeper than 0.1 eV were 0.3 eV from measured ones on average, and anion vacancies' 0.5 eV."}, "notes": ["Each charge's spin was chosen at a k-point that splits degenerate levels, and in PBEsol unless another came close there, so a higher one may be the true one. Only the nearest neighbours are listed, so longer bonds may be left out.", "The remaining notes are on the crystal's structure and ground state.", "In a wide-gap oxide of Ti, V, Nb, Ta, Mo or W, the gap in r²SCAN is typically 0 to 15% below the measured edge of absorption, by our tests."], "caution": "Some of these results are doubtful; see the notes after them.", "values": {"host_band_gap_eV": 5.12, "stable_charges": null, "transition_levels": [{"charges": "+2/+1", "above_valence_band_eV": 3.91, "below_conduction_band_eV": 1.21}, {"charges": "+1/0", "above_valence_band_eV": 4.11, "below_conduction_band_eV": 1.01}, {"charges": "0/-1", "above_valence_band_eV": 4.17, "below_conduction_band_eV": 0.95}, {"charges": "-1/-3", "above_valence_band_eV": null, "below_conduction_band_eV": null}, {"charges": "-3/-4", "above_valence_band_eV": null, "below_conduction_band_eV": null}]}, "structure": {"cell": {"a": 8.307}, "sites": [["Ba", "8c", 0.25, 0.25, 0.25], ["In", "4a", 0, 0, 0], ["Nb", "4b", 0.5, 0.5, 0.5], ["O", "24e", 0.2603, 0, 0]], "relaxed_in": "r²SCAN", "starting_structure": "a calculated one from the Materials Project"}, "ground_state": {"method": "r²SCAN", "program": "our DFT code", "energy_above_hull_meV_per_atom": 0, "magnetic_order": "none"}, "notes_on_the_results": {"notes": ["Charges from +2 to −4 were calculated, in a supercell of 60 atoms whose images lie 10.2 Å apart. There, at one mean-value k-point, away from Γ, VASP relaxed 24 defect structures with PBEsol, and then, with r²SCAN, the best at each charge that the defect held. A relaxation stops, often at its first step in the second functional, once it is predicted to gain under 4 meV more in the first or 8 meV in the second, and that gain is counted. One that runs out of steps may have up to 50 meV left. The size correction (after Kumagai and Oba) uses a static permittivity of 29.", "VASP then ran HSE06 on seven of the defect's structures and on the perfect cell, with the atoms held. Those are the states that were stable in r²SCAN or might become so, with any other spin that lay lowest in PBEsol but that neither of the two could hold, and the hybrid hasn't tested any other charge. The valence-band top is the perfect cell's highest level, moved by r²SCAN's step from its k-point to the true top, and the gap of 5.1 eV is HSE06's by our DFT code.", "The study in r²SCAN has these doubts. At a charge of −3, but for the move of the conduction-band bottom to HSE06's, electrons are bound hardly more deeply than in the perfect crystal, if at all, and may lie on the host. So that charge isn't counted. The charge −2 misses being stable by 0.35 eV. But its electron is taken to move with the conduction-band bottom from r²SCAN to HSE06, which adds 0.37 eV, while those at −3 aren't, in much the same structure. So it may be stable, and its energy and levels aren't settled. Whether a charge more negative than −1 is stable isn't known, since that turns on an energy that this method can't give. The hybrid ran only on its structures, so a level beside a charge of −3 isn't settled here either.", "As the Fermi level rises through the gap, the defect's charge seems to go from +2 to +1, then 0, then −1, then −3, then −4. (+2/+1) lies 3.91 eV above the valence-band top and 1.21 eV below the conduction-band bottom. (+1/0) lies 4.11 eV above the valence-band top and 1.01 eV below the conduction-band bottom. (0/−1) lies 4.17 eV above the valence-band top and 0.95 eV below the conduction-band bottom. (−1/−3) isn't settled, and came out 4.68 eV above the valence-band top and 0.44 eV below the conduction-band bottom. It takes more than one electron at once, but there the charge −2 lies 0.03 eV higher, so near that a negative U isn't shown. (−3/−4) isn't settled, and came out 5.12 eV above the valence-band top and 0.01 eV below the conduction-band bottom.", "Counting from the valence-band top, the study from r²SCAN's energies, in the same gap, has (+2/+1) at 3.99 eV; (+1/0) at 4.02 eV; (0/−1) at 4.04 eV; (−1/−3) at 4.64 eV; (−3/−4) at 4.77 eV. Not all of that study's levels are settled.", "At a charge of +2, it has 6 O at 2.03 Å, where In had 6 O at 2.16 Å. At a charge of +1, with one unpaired electron and 71% of the atoms' spin on one Nb, it has 6 O at 2.02 to 2.09 Å, where In had 6 O at 2.16 Å. At a charge of 0, with two unpaired electrons and 58% of the atoms' spin on one Nb, it has 6 O at 2.07 to 2.11 Å, where In had 6 O at 2.16 Å. At a charge of −1, with three unpaired electrons and 49% of the atoms' spin on one Nb, it has 6 O at 2.10 Å, where In had 6 O at 2.16 Å. At a charge of −3, with one unpaired electron and 59% of the atoms' spin on three Nb, it has 6 O at 2.10 Å, where In had 6 O at 2.16 Å.", "At a charge of −3, HSE06 leaves a force of 0.9 eV/Å, net of any in the perfect cell, on an atom, so that state might gain up to some tenths of an eV by relaxing.", "Where Nb has a partly filled d or f shell, its levels are less sure, since its structures and spins come from semilocal functionals, and a hybrid too can misplace such a shell. That near the conduction-band bottom, and at so high a charge, (−3/−4) may not lie in the gap at all, given the error of the correction for the cell's size.", "The charges +1 and 0 are stable by 0.10 eV at most, which is within this method's error, so they may not all be stable. In such a compound of Nb, HSE06's gap may be too wide as well as too narrow, and the levels' depths err with it."]}, "run_times": {"this_property": ["Our DFT code, r²SCAN single point (10 atoms, 4×4×4 k-mesh): 7 s on 4 vCPUs (AMD EPYC).", "Our DFT code, HSE06 single point (10 atoms, 4×4×4 k-mesh): 28 s on 16 vCPUs (AMD EPYC).", "Our DFT code, r²SCAN single point with band energies (10 atoms, 5×5×5 k-mesh, bands at 4 k-points): 13 s on 4 vCPUs (AMD EPYC).", "Our DFT code, r²SCAN DFPT Γ-point phonons, permittivity and Born charges with their ground state (10 atoms, 4×4×4 k-mesh, further k-points of its own for the field's response): 39 s on 4 vCPUs (AMD EPYC).", "pydefect, finite-size charge corrections, 31 runs: 2 to 3 s each on 4 vCPUs (AMD EPYC), summing to 69 s.", "Its runs, timed or not, include those on the perfect crystal, and the semilocal search for the defect's structures."]}}